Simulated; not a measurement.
{"formula": "CaMgNiH4", "space_group": "P2_13", "property": "piezoelectric response", "method": {"name": "r²SCAN, from the Berry phases and stresses of strained cells, the Born charges and the vibrations at Γ, at 0 K", "program": "dft", "known_error": "In our tests of r²SCAN on three crystals like wurtzite, d₃₃ was 2 to 20% from the measured one, and a soft crystal's coefficients, or those whose electrons' and atoms' parts largely cancel, can be much further off."}, "notes": ["The H nuclei's zero-point motion is left out, and can change the response greatly where a hydrogen bond is short or a group of atoms turns easily.", "The coefficients are the independent ones of one domain, in Voigt's notation, with x along a and y in the plane of a and b. e is for a held strain, and d for a free crystal. Both change sign in the inverted crystal.", "The remaining notes are on the crystal's structure and ground state.", "The gap in r²SCAN is typically 20 to 30% too narrow, by our tests."], "values": {"largest_longitudinal_e_C_per_m2": 0.62, "largest_longitudinal_d_pC_per_N": 9.3, "largest_shear_d_pC_per_N": 16.1, "size_of_hydrostatic_d_pC_per_N": 0.0, "largest_longitudinal_g_mV_m_per_N": 43.1, "largest_thickness_coupling_k2_percent": 1.9, "largest_shear_thickness_coupling_k2_percent": 4.0, "largest_clamped_film_e31f_C_per_m2": 0.56, "largest_harvesting_figure_GPa": 1.5, "e_C_per_m2": {"e14": -0.54}, "d_pC_per_N": {"d14": -16.1}, "elastic_constants_GPa": {"C11": 92.6, "C12": 29.9, "C44": 33.4}}, "structure": {"cell": {"a": 6.697}, "sites": [["Ca", "4a", 0.3212, 0.3212, 0.3212], ["Mg", "4a", 0.6643, 0.6643, 0.6643], ["Ni", "4a", 0.0461, 0.0461, 0.0461], ["H", "4a", 0.9103, 0.9103, 0.9103], ["H", "12b", 0.0483, 0.561, 0.2407]], "relaxed_in": "r²SCAN", "starting_structure": "a calculated one from the Materials Project"}, "ground_state": {"method": "r²SCAN", "program": "dft", "energy_above_hull_meV_per_atom": 0, "magnetic_order": "none"}, "notes_on_the_results": {"notes": ["The longitudinal e is largest in size along [111], at −0.62 C/m². Of that, −0.04 comes from the electrons with the atoms held, and −0.58 from the atoms' shifts, to which the vibration at 74 cm⁻¹ (70% Ca and 18% Ni, by kinetic energy) gives −0.68.", "A plate's most nearly longitudinal thickness vibration has a coupling k² of up to 1.9%, with the plate's normal along [111]. Along it, the static permittivity with the cell held is 23.4, and the stiffness against stretching is 95 GPa. A shear thickness vibration's k² is up to 4.0%, with the normal along (x, y, z) = (0.71, 0.00, 0.71). Its motion is along (x, y, z) = (0.00, 1.00, 0.00), with an e of 0.54 C/m² in size and a stiffness at zero field of 33.4 GPa. The static permittivity along that normal is 23.4.", "In a film that its substrate holds in the plane, the transverse coefficient e₃₁,f, which is the charge on its faces for a stretch in the plane, is up to 0.56 C/m² in size, with the film's normal along (x, y, z) = (0.39, 0.39, 0.83). With that normal, e₃₁,f is +0.56 C/m² for a stretch along (x, y, z) = (0.71, −0.71, 0.00), against +0.08 for one across that. Of the +0.56, +0.03 comes from the electrons with the atoms held, and +0.53 from the atoms' shifts, to which the vibration at 74 cm⁻¹ (70% Ca and 18% Ni, by kinetic energy) gives +0.62. The harvesting figure e₃₁,f²/ε is up to 1.5 GPa, with the normal along (x, y, z) = (0.39, 0.39, 0.84), where the film's relative permittivity is 24.0.", "In size, the largest longitudinal d is 9.3 pC/N, along [111]. The largest voltage coefficient g of a plate with electrodes on its faces, which is d over the free crystal's permittivity, both along its normal, is 43.1 mV m/N, along [111]. The largest shear coefficient of any cut is 16.1 pC/N in size, with the field along [001], and the shear in the plane normal to the field. The crystal isn't polar, so an equal pressure on all sides gives no polarisation."]}, "run_times": {"this_property": ["r²SCAN DFPT Γ-point phonons, permittivity and Born charges with their ground state (28 atoms, 54 k-points, further k-points of its own for the field's response): 55 s on 16 vCPUs (AMD EPYC).", "r²SCAN DFPT Γ-point phonons with their ground state (28 atoms, 250 k-points): 2.4 min on 16 vCPUs (AMD EPYC).", "r²SCAN single point with Berry-phase polarisation, 2 runs (28 atoms, 4×4×4 k-mesh): 26 to 42 s each on 4 vCPUs (AMD EPYC).", "r²SCAN single point with Berry-phase polarisation (28 atoms, 4×4×4 k-mesh): 14 s on 16 vCPUs (AMD EPYC).", "Together these used 62 vCPU-minutes."]}}